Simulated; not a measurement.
{"formula": "W2B", "space_group": "I4/mcm", "property": "electron–phonon coupling and superconductivity", "method": {"name": "An attempt at harmonic phonons and their coupling to the electrons by linear response in PBEsol, with spin–orbit coupling", "program": "dft", "known_error": "In our tests on 11 heavy superconductors it gave 0.4 to 3.4 times the measured transition temperatures, and typically 0.8 times."}, "notes": ["The second relaxation has no spin–orbit coupling.", "It's in PBEsol since the DFT code's linear response in r²SCAN doesn't take spin–orbit coupling."], "values": {"electron_phonon_coupling_lambda": null, "superconducting_temperature_K": null}, "structure": {"cell": {"a": 5.561, "c": 4.758}, "sites": [["W", "8h", 0.1699, 0.6699, 0], ["B", "4a", 0, 0, 0.25]], "relaxed_in": "r²SCAN", "starting_structure": "a measured one from the Crystallography Open Database"}, "measured": ["The measured superconducting critical temperature is 3.2 K (quoted by Xie et al., arXiv:1508.01234, 2015)."], "ground_state": {"method": "r²SCAN", "program": "dft", "energy_above_hull_meV_per_atom": 0, "magnetic_order": "none"}, "notes_on_the_results": {"notes": ["No value is given. In PBEsol it has an imaginary harmonic phonon, of 7.4i meV at Γ. The crystal may distort, or be held by its atoms' own motion, or the functional may be wrong. In that phonon, B has 84% of the atoms' mean square displacement and W 16%. That displacement is 84% along c and 16% in the plane of a and b. Of the mean square motion between B and its nearest neighbours (W and B), 51% is along the bonds and the rest across them. The run stops at the first phonon past about 2.5i meV, so any that it hadn't reached may be more strongly imaginary. For the linear response, the crystal was first relaxed again in PBEsol, where its volume is 1.1% smaller."]}, "run_times": {"this_property": ["PBEsol single point, 2 runs (6 atoms): 4 s (5×5×5 k-mesh) and 7 s (11×11×11 k-mesh) on 4 vCPUs (AMD EPYC).", "PBEsol relaxation, 2 runs (6 atoms): 9 s (8×8×8 k-mesh, 6 steps) and 12 s (11×11×11 k-mesh, 5 steps) on 4 vCPUs (AMD EPYC).", "PBEsol+SOC DFPT electron–phonon coupling with its ground state, Boltzmann resistivity and Eliashberg equations, stopped early after an imaginary phonon (6 atoms, 6×6×6 k-mesh, 3×3×3 q-mesh): 40 s on 60 vCPUs (Intel Xeon).", "Together these used 42 vCPU-minutes."]}}